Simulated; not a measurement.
{"formula": "FeSnSbO6", "space_group": "P4_2nm", "property": "refractive index and optical absorption", "method": {"name": "r²SCAN+U by independent particles, moved to HSE06's gap, without excitons, local fields, phonons or spin–orbit coupling", "program": "dft", "known_error": "We have no test on magnets, and in our tests on 54 other crystals with direct gaps over 1.2 eV, it missed the refractive index measured below the gap by 3% on average."}, "notes": ["In a magnet one shift for all transitions is crude, and those within an ion's own shell, which colour many such crystals, are missing. If p, d or f levels of Sb form a band edge, spin–orbit coupling mixes them, which can brighten a weak or forbidden transition, though not one that parity forbids.", "The onsets share the error of HSE06's gap. In our tests on 44 magnetic insulators of 3d metals, HSE06 missed the measured gap, mostly an edge of absorption, by 0.7 eV on average, and was usually too wide.", "The remaining notes are on the crystal's structure and ground state.", "In our tests on oxides, the gap in r²SCAN with a U missed measured ones by 0.5 eV on average, and was about as often too wide as too narrow.", "r²SCAN+U can choose the wrong magnetic order, or give one to a crystal that really has none."], "caution": "Some of these results are doubtful; see the notes after them.", "values": {"refractive_index_at_long_wavelengths": 2.03, "electronic_permittivity": 4.12, "refractive_index_at_589_nm": 2.09, "refractive_index_at_589_nm_by_polarisation": {"across c": 2.05, "along c": 2.15}, "birefringence_at_long_wavelengths": 0.098, "birefringence_at_589_nm": 0.1, "abbe_number": 24, "onset_of_direct_absorption_at_1_per_μm_eV": 3.94, "onset_above_band_gap_eV": 0.34, "onset_of_direct_absorption_at_10_per_μm_eV": 4.17, "direct_absorption_at_589_nm_per_μm": 0, "efficiency_of_an_ideal_solar_cell_0.5_μm_thick_by_direct_absorption_percent": 0.1}, "structure": {"cell": {"a": 4.686, "c": 9.366}, "sites": [["Fe", "2a", 0, 0, 0], ["Sn", "2a", 0, 0, 0.3321], ["Sb", "2a", 0, 0, 0.666], ["O", "4c", 0.19, 0.19, 0.8298], ["O", "4c", 0.1994, 0.1994, 0.164], ["O", "4c", 0.195, 0.195, 0.5045]], "relaxed_in": "r²SCAN+U (U = 2.5 eV on Fe)", "starting_structure": "a guess, made by putting other elements into another crystal's structure, and relaxing or resizing it with learned potentials"}, "ground_state": {"method": "r²SCAN+U", "program": "dft", "energy_above_hull_meV_per_atom": 0, "magnetic_order": "antiferromagnetic"}, "notes_on_the_results": {"notes": ["Every transition is moved up by 1.07 eV, which makes the least direct gap 3.61 eV, as in HSE06. That is also its band gap.", "The transition across r²SCAN+U's least direct gap is forbidden or nearly so: its Kane energy 2|p|²/m is under 0.01 eV. The first transition at that point whose mean Kane energy is 1 eV or more lies 0.73 eV higher.", "Direct absorption that is under 1 per μm, but can still matter in a thick piece, begins at the least direct gap of 3.61 eV.", "The polarisations' onsets lie close together: their spread, from where one reaches 1 per μm to where all do, is 0.04 eV.", "Up to 11 eV, the mean ε₂, smoothed, has a peak of 3.9 at 5.1 eV.", "The order of its spins splits polarisations that the given structure makes alike, so the spread of the onsets is unsure, and the birefringence may owe something to that order."]}, "run_times": {"this_property": ["HSE06 single point with band energies (36 atoms, 45 k-points, bands at 3 k-points, spin-polarised): 7.3 min on 32 vCPUs (AMD EPYC).", "r²SCAN+U single point with independent-particle optics, 2 runs (36 atoms, 96 k-points, spin-polarised): 54 s (1 k-point for the optics, 73 empty bands) and 46 min (115 empty bands) on 16 vCPUs.", "Together these used 16 vCPU-hours."]}}